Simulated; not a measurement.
{"series": "Added O atoms in amorphous In–Ga–Zn oxides in which Zn is 5/6 of the cations", "what_changes": "how much of the rest is Ga, in place of In, and the rate of cooling where the members' names differ in it", "about": "These values are gathered from the members' own records, and the series may have further members that aren't given here. A pair of members is compared in the methods that have both. The methods disagree on it if two put it in opposite orders, each by more than any stated margin, and it's otherwise too close to tell if one is within that margin. Signs are counted likewise. A percentage is null where the mean size is within the margin. Agreement between methods doesn't show that they're right.", "quantities": [{"quantity": "the mean over sites of the barrier of the lowest hop found at charge −2 (the spare oxide ion moves on), in eV", "methods_and_checks": ["Plane-wave PAW DFT in our DFT code, in periodic amorphous cells of about 72 metal atoms that a learned potential quenched and r²SCAN relaxed. r²SCAN found the structures, and the hybrids are single points there. DD-PBE0 has 1/ε∞ of exact exchange, and HISS is a double range-separated hybrid. Each site is an O that was chosen at random, apart from its cell's others. \"HSE06, relaxed\" is no single point, but has each structure converged again in HSE06. At each charge DFT relaxed starting structures about the site. Where a first round of those gave a form of the wanted sort, with an even number of electrons, a learned potential proposed more. The lowest form of that sort was taken, which needn't be the lowest in the cell. Where hops were searched, it then settled, step by step, into any lower minimum that it reaches with its charge kept, either over less than 0.2 eV or, if that minimum is no hop away, by a way no higher than its lowest hop. The film wasn't annealed about it. At −2 the added O is an oxide ion like the rest, and is taken to be the one that is left over when all O are matched to the perfect film's sites by the least movement. At 0 two O are bonded, as a peroxide. The first starts lay within about 3.5 Å of the chosen O, and were followed wherever they relaxed to. The charge −1, which has one hole within 4.2 Å of the added O, was searched from their forms. A single hole counts as trapped if two atoms have at least 0.45 of its spin in r²SCAN, by Hirshfeld's moments. r²SCAN tends to spread a hole, and to distort the film too little about it. It may find none where a hybrid would, and the hybrids' single points may bind one too weakly. That, or a missed form, would make the correlation energy U too low. So a hole was also relaxed in HSE06 directly, with the metals pushed back from one O near the defect, and the spin set there. It began from r²SCAN's lowest minimum, or from the form with no hole, and r²SCAN's starts may include its result. In \"HSE06, relaxed\", levels and comparisons between sites take the lower of the two forms, unless that hole went over 4.2 Å away. Where it's over 0.1 eV the lower, those comparisons leave out the other methods' values that involve this charge, as a film's means always do. They leave out those values in every method where HSE06's hole didn't stay at the defect, and r²SCAN's lies over 0.2 eV above one that spread or went elsewhere. A hop moves the defect by over 1.5 Å, or changes which anions are bonded to each other. It keeps its charge all the way, and in r²SCAN has a barrier back of at least 0.15 eV. Ways on which the charge leaves for a band weren't aimed at, and don't count. An oxide ion often moves by pushing on the next, so any O within 3 Å of it may make that move. But where the spare's own place moves no more than 1.5 Å, it's called a rearrangement, and isn't ranked among the ion's hops. A peroxide's paths were searched without spin, so a lower one on which its two holes part would be missed. A hop's barrier is r²SCAN's highest saddle over the start, with no zero-point energy or correction for images. Where it has several, those within 0.1 eV of that one were tested too, and some lower ones, as where its prefactor is large. So was every saddle at which a peroxide's bond is over 1.6 Å long, or shared with a third O, as the hybrids raise those. Its rate adds the waiting time over any of them that lengthens the wait by a quarter or more in some method. An untested one may still be the slowest. A rate is along that one way, and counts no time in any minimum but the start. A hop's end may fall further. A single hop may be undone, so these aren't the activation energies of diffusion. A hop is a site's lowest of its sort in r²SCAN, even where the defect would sooner ionise. A site has no value where none of that sort was converged, and may have none where its search suggests a lower one, so those that have one needn't be typical. Nor has it one in a method in which the hop is shallow, with a filled level at its start or a counted saddle over the conduction edge or within 0.3 eV of it. Of a site's hops that end with the same sort of bonds among anions, only the lowest counts, and none does where a lower way was left unjoined. Two sites that lead to one form and hop count once. The methods share their sites, so they can agree on a difference that is only the sites' scatter. At 14 sites of seven such defects in two compositions, r²SCAN's search was repeated with about twice the starts and paths. Two, of F and Cl in an O's place, found lower starts and hadn't ended. Of the others' 14 lowest barriers, eight stayed within 0.05 eV, and six fell, by 3 to 23%, so a lower hop is often missed. Converged again in cells four times as large, in r²SCAN at the lower cutoff, 13 barriers moved by 0.06 eV (root mean square; 4% of their mean), and one of them by about 20%. Another, which moves 26 atoms, didn't converge there. At the same structures, 94 r²SCAN barriers, none of them O₂'s, differed in VASP by 0.05 eV (root mean square; 4% of their mean), and the oxide ion's by 9%. Against the RPA at the same structures, 131 barriers of F, Cl, N₂ and the oxide ion differed by 8% in r²SCAN, 4% in HSE06, 5% in DD-PBE0 and 14% in HISS (root mean squares, over their mean of 1.3 eV). But 31 of a peroxide were on average 5% under the RPA's in r²SCAN, and 28% over it in HSE06, 33% in DD-PBE0 and 55% in HISS. These defects' prefactors weren't tested, and nor was the harmonic approximation. We know of no measured barrier or rate that is surely this defect's, so these values are unchecked."], "members": [{"member": "In:Ga:Zn = 1:0:5, cooled at 30 K/ps", "note": "Over 7 of 12 sites, with a standard error of about 0.15. Those that have it needn't be typical. At 4 of them, in some method and with electrons at the conduction edge, the defect may sooner change its charge.", "r²SCAN": 1.05, "HSE06": 1.09, "DD-PBE0": 1.09, "HISS": 1.12, "HSE06, relaxed": 1.09}, {"member": "In:Ga:Zn = 0:1:5, cooled at 30 K/ps", "note": "Over 14 of 14 sites, with a standard error of about 0.06. At 2 of them, in some method and with electrons at the conduction edge, the defect may sooner change its charge.", "r²SCAN": 0.7, "HSE06": 0.76, "DD-PBE0": 0.79, "HISS": 0.87}], "agreement": {"margin": 0.21, "all methods": {"on_each_member's_sign": {"agree": 2, "disagree": 0}, "on_each_pair's_order": {"agree": 1, "disagree": 0}}, "HSE06 against r²SCAN": {"on_each_member's_sign": {"agree": 2, "disagree": 0}, "on_each_pair's_order": {"agree": 1, "disagree": 0}, "mean_difference": 0.05, "mean_absolute_difference_as_percent_of_the_mean_size": 5.7, "mean_absolute_difference_in_changes_between_members_as_percent_of_their_mean_size": 5.7}, "DD-PBE0 against r²SCAN": {"on_each_member's_sign": {"agree": 2, "disagree": 0}, "on_each_pair's_order": {"agree": 1, "disagree": 0}, "mean_difference": 0.065, "mean_absolute_difference_as_percent_of_the_mean_size": 7.4, "mean_absolute_difference_in_changes_between_members_as_percent_of_their_mean_size": 14.3}, "HISS against r²SCAN": {"on_each_member's_sign": {"agree": 2, "disagree": 0}, "on_each_pair's_order": {"agree": 1, "disagree": 0}, "mean_difference": 0.12, "mean_absolute_difference_as_percent_of_the_mean_size": 13.7, "mean_absolute_difference_in_changes_between_members_as_percent_of_their_mean_size": 28.6}}}, {"quantity": "the mean over sites of log10 of the rate per second of the lowest hop found at charge −2 (the spare oxide ion moves on), at 400 °C", "methods_and_checks": ["Plane-wave PAW DFT in our DFT code, in periodic amorphous cells of about 72 metal atoms that a learned potential quenched and r²SCAN relaxed. r²SCAN found the structures, and the hybrids are single points there. DD-PBE0 has 1/ε∞ of exact exchange, and HISS is a double range-separated hybrid. Each site is an O that was chosen at random, apart from its cell's others. \"HSE06, relaxed\" is no single point, but has each structure converged again in HSE06. At each charge DFT relaxed starting structures about the site. Where a first round of those gave a form of the wanted sort, with an even number of electrons, a learned potential proposed more. The lowest form of that sort was taken, which needn't be the lowest in the cell. Where hops were searched, it then settled, step by step, into any lower minimum that it reaches with its charge kept, either over less than 0.2 eV or, if that minimum is no hop away, by a way no higher than its lowest hop. The film wasn't annealed about it. At −2 the added O is an oxide ion like the rest, and is taken to be the one that is left over when all O are matched to the perfect film's sites by the least movement. At 0 two O are bonded, as a peroxide. The first starts lay within about 3.5 Å of the chosen O, and were followed wherever they relaxed to. The charge −1, which has one hole within 4.2 Å of the added O, was searched from their forms. A single hole counts as trapped if two atoms have at least 0.45 of its spin in r²SCAN, by Hirshfeld's moments. r²SCAN tends to spread a hole, and to distort the film too little about it. It may find none where a hybrid would, and the hybrids' single points may bind one too weakly. That, or a missed form, would make the correlation energy U too low. So a hole was also relaxed in HSE06 directly, with the metals pushed back from one O near the defect, and the spin set there. It began from r²SCAN's lowest minimum, or from the form with no hole, and r²SCAN's starts may include its result. In \"HSE06, relaxed\", levels and comparisons between sites take the lower of the two forms, unless that hole went over 4.2 Å away. Where it's over 0.1 eV the lower, those comparisons leave out the other methods' values that involve this charge, as a film's means always do. They leave out those values in every method where HSE06's hole didn't stay at the defect, and r²SCAN's lies over 0.2 eV above one that spread or went elsewhere. A hop moves the defect by over 1.5 Å, or changes which anions are bonded to each other. It keeps its charge all the way, and in r²SCAN has a barrier back of at least 0.15 eV. Ways on which the charge leaves for a band weren't aimed at, and don't count. An oxide ion often moves by pushing on the next, so any O within 3 Å of it may make that move. But where the spare's own place moves no more than 1.5 Å, it's called a rearrangement, and isn't ranked among the ion's hops. A peroxide's paths were searched without spin, so a lower one on which its two holes part would be missed. A hop's barrier is r²SCAN's highest saddle over the start, with no zero-point energy or correction for images. Where it has several, those within 0.1 eV of that one were tested too, and some lower ones, as where its prefactor is large. So was every saddle at which a peroxide's bond is over 1.6 Å long, or shared with a third O, as the hybrids raise those. Its rate adds the waiting time over any of them that lengthens the wait by a quarter or more in some method. An untested one may still be the slowest. A rate is along that one way, and counts no time in any minimum but the start. A hop's end may fall further. A single hop may be undone, so these aren't the activation energies of diffusion. A hop is a site's lowest of its sort in r²SCAN, even where the defect would sooner ionise. A site has no value where none of that sort was converged, and may have none where its search suggests a lower one, so those that have one needn't be typical. Nor has it one in a method in which the hop is shallow, with a filled level at its start or a counted saddle over the conduction edge or within 0.3 eV of it. Of a site's hops that end with the same sort of bonds among anions, only the lowest counts, and none does where a lower way was left unjoined. Rates are from harmonic transition-state theory with quantum modes and no thermal expansion, times Skodje and Truhlar's tunnelling factor for a parabolic barrier. A prefactor is one saddle's rate divided by exp(−barrier/kT), so it includes the zero-point energy, which the barrier leaves out. Every method's rate has r²SCAN's prefactor, in which any other mode within 15 cm⁻¹ of zero counts as 15. Two sites that lead to one form and hop count once. The methods share their sites, so they can agree on a difference that is only the sites' scatter. At 14 sites of seven such defects in two compositions, r²SCAN's search was repeated with about twice the starts and paths. Two, of F and Cl in an O's place, found lower starts and hadn't ended. Of the others' 14 lowest barriers, eight stayed within 0.05 eV, and six fell, by 3 to 23%, so a lower hop is often missed. Converged again in cells four times as large, in r²SCAN at the lower cutoff, 13 barriers moved by 0.06 eV (root mean square; 4% of their mean), and one of them by about 20%. Another, which moves 26 atoms, didn't converge there. At the same structures, 94 r²SCAN barriers, none of them O₂'s, differed in VASP by 0.05 eV (root mean square; 4% of their mean), and the oxide ion's by 9%. Against the RPA at the same structures, 131 barriers of F, Cl, N₂ and the oxide ion differed by 8% in r²SCAN, 4% in HSE06, 5% in DD-PBE0 and 14% in HISS (root mean squares, over their mean of 1.3 eV). But 31 of a peroxide were on average 5% under the RPA's in r²SCAN, and 28% over it in HSE06, 33% in DD-PBE0 and 55% in HISS. These defects' prefactors weren't tested, and nor was the harmonic approximation. We know of no measured barrier or rate that is surely this defect's, so these values are unchecked."], "members": [{"member": "In:Ga:Zn = 1:0:5, cooled at 30 K/ps", "note": "Over 7 of 12 sites, with a standard error of about 1.16. Those that have it needn't be typical. At 4 of them, in some method and with electrons at the conduction edge, the defect may sooner change its charge.", "r²SCAN": 5.3, "HSE06": 5.0, "DD-PBE0": 5.0, "HISS": 4.7, "HSE06, relaxed": 5.0}, {"member": "In:Ga:Zn = 0:1:5, cooled at 30 K/ps", "note": "Over 14 of 14 sites, with a standard error of about 0.47. At 2 of them, in some method and with electrons at the conduction edge, the defect may sooner change its charge.", "r²SCAN": 8.0, "HSE06": 7.7, "DD-PBE0": 7.4, "HISS": 6.8}], "agreement": {"margin": 1.65, "all methods": {"on_each_member's_sign": {"agree": 2, "disagree": 0}, "on_each_pair's_order": {"agree": 1, "disagree": 0}}, "HSE06 against r²SCAN": {"on_each_member's_sign": {"agree": 2, "disagree": 0}, "on_each_pair's_order": {"agree": 1, "disagree": 0}, "mean_difference": -0.3, "mean_absolute_difference_as_percent_of_the_mean_size": 4.5, "mean_absolute_difference_in_changes_between_members_as_percent_of_their_mean_size": 0.0}, "DD-PBE0 against r²SCAN": {"on_each_member's_sign": {"agree": 2, "disagree": 0}, "on_each_pair's_order": {"agree": 1, "disagree": 0}, "mean_difference": -0.45, "mean_absolute_difference_as_percent_of_the_mean_size": 6.8, "mean_absolute_difference_in_changes_between_members_as_percent_of_their_mean_size": 11.1}, "HISS against r²SCAN": {"on_each_member's_sign": {"agree": 2, "disagree": 0}, "on_each_pair's_order": {"agree": 1, "disagree": 0}, "mean_difference": -0.9, "mean_absolute_difference_as_percent_of_the_mean_size": 13.5, "mean_absolute_difference_in_changes_between_members_as_percent_of_their_mean_size": 22.2}}}, {"quantity": "the mean over sites of the barrier of the lowest hop found at charge 0 (the O–O bond passes to another pair of O), in eV", "methods_and_checks": ["Plane-wave PAW DFT in our DFT code, in periodic amorphous cells of about 72 metal atoms that a learned potential quenched and r²SCAN relaxed. r²SCAN found the structures, and the hybrids are single points there. DD-PBE0 has 1/ε∞ of exact exchange, and HISS is a double range-separated hybrid. Each site is an O that was chosen at random, apart from its cell's others. \"HSE06, relaxed\" is no single point, but has each structure converged again in HSE06. At each charge DFT relaxed starting structures about the site. Where a first round of those gave a form of the wanted sort, with an even number of electrons, a learned potential proposed more. The lowest form of that sort was taken, which needn't be the lowest in the cell. Where hops were searched, it then settled, step by step, into any lower minimum that it reaches with its charge kept, either over less than 0.2 eV or, if that minimum is no hop away, by a way no higher than its lowest hop. The film wasn't annealed about it. At −2 the added O is an oxide ion like the rest, and is taken to be the one that is left over when all O are matched to the perfect film's sites by the least movement. At 0 two O are bonded, as a peroxide. The first starts lay within about 3.5 Å of the chosen O, and were followed wherever they relaxed to. The charge −1, which has one hole within 4.2 Å of the added O, was searched from their forms. A single hole counts as trapped if two atoms have at least 0.45 of its spin in r²SCAN, by Hirshfeld's moments. r²SCAN tends to spread a hole, and to distort the film too little about it. It may find none where a hybrid would, and the hybrids' single points may bind one too weakly. That, or a missed form, would make the correlation energy U too low. So a hole was also relaxed in HSE06 directly, with the metals pushed back from one O near the defect, and the spin set there. It began from r²SCAN's lowest minimum, or from the form with no hole, and r²SCAN's starts may include its result. In \"HSE06, relaxed\", levels and comparisons between sites take the lower of the two forms, unless that hole went over 4.2 Å away. Where it's over 0.1 eV the lower, those comparisons leave out the other methods' values that involve this charge, as a film's means always do. They leave out those values in every method where HSE06's hole didn't stay at the defect, and r²SCAN's lies over 0.2 eV above one that spread or went elsewhere. A hop moves the defect by over 1.5 Å, or changes which anions are bonded to each other. It keeps its charge all the way, and in r²SCAN has a barrier back of at least 0.15 eV. Ways on which the charge leaves for a band weren't aimed at, and don't count. An oxide ion often moves by pushing on the next, so any O within 3 Å of it may make that move. But where the spare's own place moves no more than 1.5 Å, it's called a rearrangement, and isn't ranked among the ion's hops. A peroxide's paths were searched without spin, so a lower one on which its two holes part would be missed. A hop's barrier is r²SCAN's highest saddle over the start, with no zero-point energy or correction for images. Where it has several, those within 0.1 eV of that one were tested too, and some lower ones, as where its prefactor is large. So was every saddle at which a peroxide's bond is over 1.6 Å long, or shared with a third O, as the hybrids raise those. Its rate adds the waiting time over any of them that lengthens the wait by a quarter or more in some method. An untested one may still be the slowest. A rate is along that one way, and counts no time in any minimum but the start. A hop's end may fall further. A single hop may be undone, so these aren't the activation energies of diffusion. A hop is a site's lowest of its sort in r²SCAN, even where the defect would sooner ionise. A site has no value where none of that sort was converged, and may have none where its search suggests a lower one, so those that have one needn't be typical. Nor has it one in a method in which the hop is shallow, with a filled level at its start or a counted saddle over the conduction edge or within 0.3 eV of it. Of a site's hops that end with the same sort of bonds among anions, only the lowest counts, and none does where a lower way was left unjoined. Two sites that lead to one form and hop count once. The methods share their sites, so they can agree on a difference that is only the sites' scatter. At 14 sites of seven such defects in two compositions, r²SCAN's search was repeated with about twice the starts and paths. Two, of F and Cl in an O's place, found lower starts and hadn't ended. Of the others' 14 lowest barriers, eight stayed within 0.05 eV, and six fell, by 3 to 23%, so a lower hop is often missed. Converged again in cells four times as large, in r²SCAN at the lower cutoff, 13 barriers moved by 0.06 eV (root mean square; 4% of their mean), and one of them by about 20%. Another, which moves 26 atoms, didn't converge there. At the same structures, 94 r²SCAN barriers, none of them O₂'s, differed in VASP by 0.05 eV (root mean square; 4% of their mean), and the oxide ion's by 9%. Against the RPA at the same structures, 131 barriers of F, Cl, N₂ and the oxide ion differed by 8% in r²SCAN, 4% in HSE06, 5% in DD-PBE0 and 14% in HISS (root mean squares, over their mean of 1.3 eV). But 31 of a peroxide were on average 5% under the RPA's in r²SCAN, and 28% over it in HSE06, 33% in DD-PBE0 and 55% in HISS. These defects' prefactors weren't tested, and nor was the harmonic approximation. We know of no measured barrier or rate that is surely this defect's, so these values are unchecked."], "members": [{"member": "In:Ga:Zn = 1:0:5, cooled at 30 K/ps", "note": "Over 12 of 12 sites, with a standard error of about 0.06. At 12 of them, in some method and with electrons at the conduction edge, the defect may sooner change its charge.", "r²SCAN": 0.94, "HSE06": 1.39, "DD-PBE0": 1.41, "HISS": 1.71, "HSE06, relaxed": 1.38}, {"member": "In:Ga:Zn = 0:1:5, cooled at 30 K/ps", "note": "Over 12 of 14 sites, with a standard error of about 0.09. At 12 of them, in some method and with electrons at the conduction edge, the defect may sooner change its charge.", "r²SCAN": 1.04, "HSE06": 1.51, "DD-PBE0": 1.6, "HISS": 1.87, "HSE06, relaxed": 1.49}], "agreement": {"margin": 0.13, "all methods": {"on_each_member's_sign": {"agree": 2, "disagree": 0}, "on_each_pair's_order": {"agree": 0, "disagree": 0, "too_close_to_tell": 1}}, "HSE06 against r²SCAN": {"on_each_member's_sign": {"agree": 2, "disagree": 0}, "on_each_pair's_order": {"agree": 0, "disagree": 0, "too_close_to_tell": 1}, "mean_difference": 0.46, "mean_absolute_difference_as_percent_of_the_mean_size": 46.5, "mean_absolute_difference_in_changes_between_members_as_percent_of_their_mean_size": null}, "DD-PBE0 against r²SCAN": {"on_each_member's_sign": {"agree": 2, "disagree": 0}, "on_each_pair's_order": {"agree": 0, "disagree": 0, "too_close_to_tell": 1}, "mean_difference": 0.515, "mean_absolute_difference_as_percent_of_the_mean_size": 52.0, "mean_absolute_difference_in_changes_between_members_as_percent_of_their_mean_size": null}, "HISS against r²SCAN": {"on_each_member's_sign": {"agree": 2, "disagree": 0}, "on_each_pair's_order": {"agree": 0, "disagree": 0, "too_close_to_tell": 1}, "mean_difference": 0.8, "mean_absolute_difference_as_percent_of_the_mean_size": 80.8, "mean_absolute_difference_in_changes_between_members_as_percent_of_their_mean_size": null}, "HSE06, relaxed against r²SCAN": {"on_each_member's_sign": {"agree": 2, "disagree": 0}, "on_each_pair's_order": {"agree": 0, "disagree": 0, "too_close_to_tell": 1}, "mean_difference": 0.445, "mean_absolute_difference_as_percent_of_the_mean_size": 44.9, "mean_absolute_difference_in_changes_between_members_as_percent_of_their_mean_size": null}}}, {"quantity": "the mean over sites of log10 of the rate per second of the lowest hop found at charge 0 (the O–O bond passes to another pair of O), at 400 °C", "methods_and_checks": ["Plane-wave PAW DFT in our DFT code, in periodic amorphous cells of about 72 metal atoms that a learned potential quenched and r²SCAN relaxed. r²SCAN found the structures, and the hybrids are single points there. DD-PBE0 has 1/ε∞ of exact exchange, and HISS is a double range-separated hybrid. Each site is an O that was chosen at random, apart from its cell's others. \"HSE06, relaxed\" is no single point, but has each structure converged again in HSE06. At each charge DFT relaxed starting structures about the site. Where a first round of those gave a form of the wanted sort, with an even number of electrons, a learned potential proposed more. The lowest form of that sort was taken, which needn't be the lowest in the cell. Where hops were searched, it then settled, step by step, into any lower minimum that it reaches with its charge kept, either over less than 0.2 eV or, if that minimum is no hop away, by a way no higher than its lowest hop. The film wasn't annealed about it. At −2 the added O is an oxide ion like the rest, and is taken to be the one that is left over when all O are matched to the perfect film's sites by the least movement. At 0 two O are bonded, as a peroxide. The first starts lay within about 3.5 Å of the chosen O, and were followed wherever they relaxed to. The charge −1, which has one hole within 4.2 Å of the added O, was searched from their forms. A single hole counts as trapped if two atoms have at least 0.45 of its spin in r²SCAN, by Hirshfeld's moments. r²SCAN tends to spread a hole, and to distort the film too little about it. It may find none where a hybrid would, and the hybrids' single points may bind one too weakly. That, or a missed form, would make the correlation energy U too low. So a hole was also relaxed in HSE06 directly, with the metals pushed back from one O near the defect, and the spin set there. It began from r²SCAN's lowest minimum, or from the form with no hole, and r²SCAN's starts may include its result. In \"HSE06, relaxed\", levels and comparisons between sites take the lower of the two forms, unless that hole went over 4.2 Å away. Where it's over 0.1 eV the lower, those comparisons leave out the other methods' values that involve this charge, as a film's means always do. They leave out those values in every method where HSE06's hole didn't stay at the defect, and r²SCAN's lies over 0.2 eV above one that spread or went elsewhere. A hop moves the defect by over 1.5 Å, or changes which anions are bonded to each other. It keeps its charge all the way, and in r²SCAN has a barrier back of at least 0.15 eV. Ways on which the charge leaves for a band weren't aimed at, and don't count. An oxide ion often moves by pushing on the next, so any O within 3 Å of it may make that move. But where the spare's own place moves no more than 1.5 Å, it's called a rearrangement, and isn't ranked among the ion's hops. A peroxide's paths were searched without spin, so a lower one on which its two holes part would be missed. A hop's barrier is r²SCAN's highest saddle over the start, with no zero-point energy or correction for images. Where it has several, those within 0.1 eV of that one were tested too, and some lower ones, as where its prefactor is large. So was every saddle at which a peroxide's bond is over 1.6 Å long, or shared with a third O, as the hybrids raise those. Its rate adds the waiting time over any of them that lengthens the wait by a quarter or more in some method. An untested one may still be the slowest. A rate is along that one way, and counts no time in any minimum but the start. A hop's end may fall further. A single hop may be undone, so these aren't the activation energies of diffusion. A hop is a site's lowest of its sort in r²SCAN, even where the defect would sooner ionise. A site has no value where none of that sort was converged, and may have none where its search suggests a lower one, so those that have one needn't be typical. Nor has it one in a method in which the hop is shallow, with a filled level at its start or a counted saddle over the conduction edge or within 0.3 eV of it. Of a site's hops that end with the same sort of bonds among anions, only the lowest counts, and none does where a lower way was left unjoined. Rates are from harmonic transition-state theory with quantum modes and no thermal expansion, times Skodje and Truhlar's tunnelling factor for a parabolic barrier. A prefactor is one saddle's rate divided by exp(−barrier/kT), so it includes the zero-point energy, which the barrier leaves out. Every method's rate has r²SCAN's prefactor, in which any other mode within 15 cm⁻¹ of zero counts as 15. Two sites that lead to one form and hop count once. The methods share their sites, so they can agree on a difference that is only the sites' scatter. At 14 sites of seven such defects in two compositions, r²SCAN's search was repeated with about twice the starts and paths. Two, of F and Cl in an O's place, found lower starts and hadn't ended. Of the others' 14 lowest barriers, eight stayed within 0.05 eV, and six fell, by 3 to 23%, so a lower hop is often missed. Converged again in cells four times as large, in r²SCAN at the lower cutoff, 13 barriers moved by 0.06 eV (root mean square; 4% of their mean), and one of them by about 20%. Another, which moves 26 atoms, didn't converge there. At the same structures, 94 r²SCAN barriers, none of them O₂'s, differed in VASP by 0.05 eV (root mean square; 4% of their mean), and the oxide ion's by 9%. Against the RPA at the same structures, 131 barriers of F, Cl, N₂ and the oxide ion differed by 8% in r²SCAN, 4% in HSE06, 5% in DD-PBE0 and 14% in HISS (root mean squares, over their mean of 1.3 eV). But 31 of a peroxide were on average 5% under the RPA's in r²SCAN, and 28% over it in HSE06, 33% in DD-PBE0 and 55% in HISS. These defects' prefactors weren't tested, and nor was the harmonic approximation. We know of no measured barrier or rate that is surely this defect's, so these values are unchecked."], "members": [{"member": "In:Ga:Zn = 1:0:5, cooled at 30 K/ps", "note": "Over 12 of 12 sites, with a standard error of about 0.46. At 12 of them, in some method and with electrons at the conduction edge, the defect may sooner change its charge.", "r²SCAN": 6.2, "HSE06": 2.9, "DD-PBE0": 2.7, "HISS": 0.5, "HSE06, relaxed": 2.9}, {"member": "In:Ga:Zn = 0:1:5, cooled at 30 K/ps", "note": "Over 12 of 14 sites, with a standard error of about 0.59. At 12 of them, in some method and with electrons at the conduction edge, the defect may sooner change its charge.", "r²SCAN": 5.6, "HSE06": 2.1, "DD-PBE0": 1.4, "HISS": -0.6, "HSE06, relaxed": 2.2}], "agreement": {"margin": 0.84, "all methods": {"on_each_member's_sign": {"agree": 0, "disagree": 0, "too_close_to_tell": 2}, "on_each_pair's_order": {"agree": 0, "disagree": 0, "too_close_to_tell": 1}}, "HSE06 against r²SCAN": {"on_each_member's_sign": {"agree": 2, "disagree": 0}, "on_each_pair's_order": {"agree": 0, "disagree": 0, "too_close_to_tell": 1}, "mean_difference": -3.4, "mean_absolute_difference_as_percent_of_the_mean_size": 57.6, "mean_absolute_difference_in_changes_between_members_as_percent_of_their_mean_size": null}, "DD-PBE0 against r²SCAN": {"on_each_member's_sign": {"agree": 2, "disagree": 0}, "on_each_pair's_order": {"agree": 0, "disagree": 0, "too_close_to_tell": 1}, "mean_difference": -3.85, "mean_absolute_difference_as_percent_of_the_mean_size": 65.3, "mean_absolute_difference_in_changes_between_members_as_percent_of_their_mean_size": null}, "HISS against r²SCAN": {"on_each_member's_sign": {"agree": 0, "disagree": 0, "too_close_to_tell": 2}, "on_each_pair's_order": {"agree": 0, "disagree": 0, "too_close_to_tell": 1}, "mean_difference": -5.95, "mean_absolute_difference_as_percent_of_the_mean_size": 100.8, "mean_absolute_difference_in_changes_between_members_as_percent_of_their_mean_size": null}, "HSE06, relaxed against r²SCAN": {"on_each_member's_sign": {"agree": 2, "disagree": 0}, "on_each_pair's_order": {"agree": 0, "disagree": 0, "too_close_to_tell": 1}, "mean_difference": -3.35, "mean_absolute_difference_as_percent_of_the_mean_size": 56.8, "mean_absolute_difference_in_changes_between_members_as_percent_of_their_mean_size": null}}}, {"quantity": "the mean over sites of the level (0/−2) from the conduction edge, in eV", "methods_and_checks": ["Plane-wave PAW DFT in our DFT code, in periodic amorphous cells of about 72 metal atoms that a learned potential quenched and r²SCAN relaxed. r²SCAN found the structures, and the hybrids are single points there. DD-PBE0 has 1/ε∞ of exact exchange, and HISS is a double range-separated hybrid. Each site is an O that was chosen at random, apart from its cell's others. \"HSE06, relaxed\" is no single point, but has each structure converged again in HSE06. At each charge DFT relaxed starting structures about the site. Where a first round of those gave a form of the wanted sort, with an even number of electrons, a learned potential proposed more. The lowest form of that sort was taken, which needn't be the lowest in the cell. Where hops were searched, it then settled, step by step, into any lower minimum that it reaches with its charge kept, either over less than 0.2 eV or, if that minimum is no hop away, by a way no higher than its lowest hop. The film wasn't annealed about it. At −2 the added O is an oxide ion like the rest, and is taken to be the one that is left over when all O are matched to the perfect film's sites by the least movement. At 0 two O are bonded, as a peroxide. The first starts lay within about 3.5 Å of the chosen O, and were followed wherever they relaxed to. The charge −1, which has one hole within 4.2 Å of the added O, was searched from their forms. A single hole counts as trapped if two atoms have at least 0.45 of its spin in r²SCAN, by Hirshfeld's moments. r²SCAN tends to spread a hole, and to distort the film too little about it. It may find none where a hybrid would, and the hybrids' single points may bind one too weakly. That, or a missed form, would make the correlation energy U too low. So a hole was also relaxed in HSE06 directly, with the metals pushed back from one O near the defect, and the spin set there. It began from r²SCAN's lowest minimum, or from the form with no hole, and r²SCAN's starts may include its result. In \"HSE06, relaxed\", levels and comparisons between sites take the lower of the two forms, unless that hole went over 4.2 Å away. Where it's over 0.1 eV the lower, those comparisons leave out the other methods' values that involve this charge, as a film's means always do. They leave out those values in every method where HSE06's hole didn't stay at the defect, and r²SCAN's lies over 0.2 eV above one that spread or went elsewhere. A formation energy has the Fermi level at the same method's conduction edge, counts O from ½O₂ at rest, and has Kumagai and Oba's correction for a charge's images. A level (q/q′) is the Fermi level at which those charges' lowest forms tie. Unless they say otherwise, levels are counted from the same method's conduction edge in the perfect cell, with its atoms at rest, so a positive one is in the band. The valence edge is that cell's highest filled level, and a level under it means that the holes would rather be in the band. Two charges' forms may lie at different places, and what is calculated from both then includes the energy of that move. A site that has no such form, as one that traps nothing, has no value. Two sites that lead to one form count once. The methods share their sites, so they can agree on a difference that is only the sites' scatter. At 30 sites of ten such defects in three compositions, r²SCAN's search was repeated with up to twice the starts and other random shakes. Of their 55 forms, 51 kept their energy within 0.05 eV. The other four differed by 0.3 to 0.5 eV (20 to 35% of r²SCAN's mean gap), two each way, so a search can miss a lower form. In cells four times as large, relaxed again in r²SCAN at the lower cutoff and with no new search, 55 formation energies moved by 0.13 eV, and 39 levels by 0.12 (root mean squares; both about 9% of that gap). Those of charged added O, of two holes and of two trapped electrons moved by up to 0.5. At the same structures, 16 r²SCAN levels differed in VASP by 0.04 eV, and 47 formation energies by 0.08 (root mean squares; 3 and 6% of that gap). From each method's conduction edge, 27 two-electron levels of added O, and of N, F or Cl in an O's place, lay on average 0.60 eV higher in r²SCAN than in the RPA with G₀W₀'s edge, and 0.42 higher in HSE06 (20 and 14% of G₀W₀'s gap). DD-PBE0's and HISS's differed from the RPA's by 2 and 4% of it (root mean squares). No energy or level of this defect in an amorphous film was compared with a measurement, so those and their trends with composition are unchecked. We found no sound measured energy of a peroxide of In, Ga or Zn. In crystals, the enthalpies of making Li₂O₂, SrO₂ and BaO₂ from their metals' oxides and O₂ were compared with measured ones, at 298 K and with r²SCAN's harmonic modes. HSE06's were too high by 0.29 eV for each added O (a root mean square; 49% of their size), which misses our bar of 0.2 eV, DD-PBE0's by 49%, HISS's by 41% and r²SCAN's by 27%. HSE06's changes between metals were off by 17% of the measured changes, within our bar of 50%. HSE06's gap of amorphous InGaZnO₄ is 21% under measured ones, and DD-PBE0's and HISS's are 8 to 9% over."], "members": [{"member": "In:Ga:Zn = 1:0:5, cooled at 30 K/ps", "note": "Over 12 of 12 sites, with a standard error of about 0.07. Hops were searched at 11 sites, which lets a form settle lower.", "r²SCAN": -0.59, "HSE06": -0.76, "DD-PBE0": -1.08, "HISS": -1.2, "HSE06, relaxed": -0.77}, {"member": "In:Ga:Zn = 0:1:5, cooled at 30 K/ps", "note": "Over 14 of 14 sites, with a standard error of about 0.03. Hops were searched at 14 sites, which lets a form settle lower.", "r²SCAN": -0.95, "HSE06": -1.17, "DD-PBE0": -1.62, "HISS": -1.57, "HSE06, relaxed": -1.18}], "agreement": {"margin": 0.09, "all methods": {"on_each_member's_sign": {"agree": 2, "disagree": 0}, "on_each_pair's_order": {"agree": 1, "disagree": 0}}, "HSE06 against r²SCAN": {"on_each_member's_sign": {"agree": 2, "disagree": 0}, "on_each_pair's_order": {"agree": 1, "disagree": 0}, "mean_difference": -0.195, "mean_absolute_difference_as_percent_of_the_mean_size": 25.3, "mean_absolute_difference_in_changes_between_members_as_percent_of_their_mean_size": 13.9}, "DD-PBE0 against r²SCAN": {"on_each_member's_sign": {"agree": 2, "disagree": 0}, "on_each_pair's_order": {"agree": 1, "disagree": 0}, "mean_difference": -0.58, "mean_absolute_difference_as_percent_of_the_mean_size": 75.3, "mean_absolute_difference_in_changes_between_members_as_percent_of_their_mean_size": 50.0}, "HISS against r²SCAN": {"on_each_member's_sign": {"agree": 2, "disagree": 0}, "on_each_pair's_order": {"agree": 1, "disagree": 0}, "mean_difference": -0.615, "mean_absolute_difference_as_percent_of_the_mean_size": 79.9, "mean_absolute_difference_in_changes_between_members_as_percent_of_their_mean_size": 2.8}, "HSE06, relaxed against r²SCAN": {"on_each_member's_sign": {"agree": 2, "disagree": 0}, "on_each_pair's_order": {"agree": 1, "disagree": 0}, "mean_difference": -0.205, "mean_absolute_difference_as_percent_of_the_mean_size": 26.6, "mean_absolute_difference_in_changes_between_members_as_percent_of_their_mean_size": 13.9}}}, {"quantity": "the mean over sites of the level (0/−1) from the conduction edge, in eV", "methods_and_checks": ["Plane-wave PAW DFT in our DFT code, in periodic amorphous cells of about 72 metal atoms that a learned potential quenched and r²SCAN relaxed. r²SCAN found the structures, and the hybrids are single points there. DD-PBE0 has 1/ε∞ of exact exchange, and HISS is a double range-separated hybrid. Each site is an O that was chosen at random, apart from its cell's others. \"HSE06, relaxed\" is no single point, but has each structure converged again in HSE06. At each charge DFT relaxed starting structures about the site. Where a first round of those gave a form of the wanted sort, with an even number of electrons, a learned potential proposed more. The lowest form of that sort was taken, which needn't be the lowest in the cell. Where hops were searched, it then settled, step by step, into any lower minimum that it reaches with its charge kept, either over less than 0.2 eV or, if that minimum is no hop away, by a way no higher than its lowest hop. The film wasn't annealed about it. At −2 the added O is an oxide ion like the rest, and is taken to be the one that is left over when all O are matched to the perfect film's sites by the least movement. At 0 two O are bonded, as a peroxide. The first starts lay within about 3.5 Å of the chosen O, and were followed wherever they relaxed to. The charge −1, which has one hole within 4.2 Å of the added O, was searched from their forms. A single hole counts as trapped if two atoms have at least 0.45 of its spin in r²SCAN, by Hirshfeld's moments. r²SCAN tends to spread a hole, and to distort the film too little about it. It may find none where a hybrid would, and the hybrids' single points may bind one too weakly. That, or a missed form, would make the correlation energy U too low. So a hole was also relaxed in HSE06 directly, with the metals pushed back from one O near the defect, and the spin set there. It began from r²SCAN's lowest minimum, or from the form with no hole, and r²SCAN's starts may include its result. In \"HSE06, relaxed\", levels and comparisons between sites take the lower of the two forms, unless that hole went over 4.2 Å away. Where it's over 0.1 eV the lower, those comparisons leave out the other methods' values that involve this charge, as a film's means always do. They leave out those values in every method where HSE06's hole didn't stay at the defect, and r²SCAN's lies over 0.2 eV above one that spread or went elsewhere. A formation energy has the Fermi level at the same method's conduction edge, counts O from ½O₂ at rest, and has Kumagai and Oba's correction for a charge's images. A level (q/q′) is the Fermi level at which those charges' lowest forms tie. Unless they say otherwise, levels are counted from the same method's conduction edge in the perfect cell, with its atoms at rest, so a positive one is in the band. The valence edge is that cell's highest filled level, and a level under it means that the holes would rather be in the band. Two charges' forms may lie at different places, and what is calculated from both then includes the energy of that move. A site that has no such form, as one that traps nothing, has no value. Two sites that lead to one form count once. The methods share their sites, so they can agree on a difference that is only the sites' scatter. At 30 sites of ten such defects in three compositions, r²SCAN's search was repeated with up to twice the starts and other random shakes. Of their 55 forms, 51 kept their energy within 0.05 eV. The other four differed by 0.3 to 0.5 eV (20 to 35% of r²SCAN's mean gap), two each way, so a search can miss a lower form. In cells four times as large, relaxed again in r²SCAN at the lower cutoff and with no new search, 55 formation energies moved by 0.13 eV, and 39 levels by 0.12 (root mean squares; both about 9% of that gap). Those of charged added O, of two holes and of two trapped electrons moved by up to 0.5. At the same structures, 16 r²SCAN levels differed in VASP by 0.04 eV, and 47 formation energies by 0.08 (root mean squares; 3 and 6% of that gap). From each method's conduction edge, 27 two-electron levels of added O, and of N, F or Cl in an O's place, lay on average 0.60 eV higher in r²SCAN than in the RPA with G₀W₀'s edge, and 0.42 higher in HSE06 (20 and 14% of G₀W₀'s gap). DD-PBE0's and HISS's differed from the RPA's by 2 and 4% of it (root mean squares). No energy or level of this defect in an amorphous film was compared with a measurement, so those and their trends with composition are unchecked. We found no sound measured energy of a peroxide of In, Ga or Zn. In crystals, the enthalpies of making Li₂O₂, SrO₂ and BaO₂ from their metals' oxides and O₂ were compared with measured ones, at 298 K and with r²SCAN's harmonic modes. HSE06's were too high by 0.29 eV for each added O (a root mean square; 49% of their size), which misses our bar of 0.2 eV, DD-PBE0's by 49%, HISS's by 41% and r²SCAN's by 27%. HSE06's changes between metals were off by 17% of the measured changes, within our bar of 50%. HSE06's gap of amorphous InGaZnO₄ is 21% under measured ones, and DD-PBE0's and HISS's are 8 to 9% over."], "members": [{"member": "In:Ga:Zn = 1:0:5, cooled at 30 K/ps", "note": "Over 12 of 12 sites, with a standard error of about 0.09. Hops were searched at 11 sites, which lets a form settle lower.", "HSE06, relaxed": -0.37}, {"member": "In:Ga:Zn = 0:1:5, cooled at 30 K/ps", "note": "Over 14 of 14 sites, with a standard error of about 0.07. Hops were searched at 14 sites, which lets a form settle lower.", "HSE06, relaxed": -0.8}]}, {"quantity": "the mean over sites of the level (−1/−2) from the conduction edge, in eV", "methods_and_checks": ["Plane-wave PAW DFT in our DFT code, in periodic amorphous cells of about 72 metal atoms that a learned potential quenched and r²SCAN relaxed. r²SCAN found the structures, and the hybrids are single points there. DD-PBE0 has 1/ε∞ of exact exchange, and HISS is a double range-separated hybrid. Each site is an O that was chosen at random, apart from its cell's others. \"HSE06, relaxed\" is no single point, but has each structure converged again in HSE06. At each charge DFT relaxed starting structures about the site. Where a first round of those gave a form of the wanted sort, with an even number of electrons, a learned potential proposed more. The lowest form of that sort was taken, which needn't be the lowest in the cell. Where hops were searched, it then settled, step by step, into any lower minimum that it reaches with its charge kept, either over less than 0.2 eV or, if that minimum is no hop away, by a way no higher than its lowest hop. The film wasn't annealed about it. At −2 the added O is an oxide ion like the rest, and is taken to be the one that is left over when all O are matched to the perfect film's sites by the least movement. At 0 two O are bonded, as a peroxide. The first starts lay within about 3.5 Å of the chosen O, and were followed wherever they relaxed to. The charge −1, which has one hole within 4.2 Å of the added O, was searched from their forms. A single hole counts as trapped if two atoms have at least 0.45 of its spin in r²SCAN, by Hirshfeld's moments. r²SCAN tends to spread a hole, and to distort the film too little about it. It may find none where a hybrid would, and the hybrids' single points may bind one too weakly. That, or a missed form, would make the correlation energy U too low. So a hole was also relaxed in HSE06 directly, with the metals pushed back from one O near the defect, and the spin set there. It began from r²SCAN's lowest minimum, or from the form with no hole, and r²SCAN's starts may include its result. In \"HSE06, relaxed\", levels and comparisons between sites take the lower of the two forms, unless that hole went over 4.2 Å away. Where it's over 0.1 eV the lower, those comparisons leave out the other methods' values that involve this charge, as a film's means always do. They leave out those values in every method where HSE06's hole didn't stay at the defect, and r²SCAN's lies over 0.2 eV above one that spread or went elsewhere. A formation energy has the Fermi level at the same method's conduction edge, counts O from ½O₂ at rest, and has Kumagai and Oba's correction for a charge's images. A level (q/q′) is the Fermi level at which those charges' lowest forms tie. Unless they say otherwise, levels are counted from the same method's conduction edge in the perfect cell, with its atoms at rest, so a positive one is in the band. The valence edge is that cell's highest filled level, and a level under it means that the holes would rather be in the band. Two charges' forms may lie at different places, and what is calculated from both then includes the energy of that move. A site that has no such form, as one that traps nothing, has no value. Two sites that lead to one form count once. The methods share their sites, so they can agree on a difference that is only the sites' scatter. At 30 sites of ten such defects in three compositions, r²SCAN's search was repeated with up to twice the starts and other random shakes. Of their 55 forms, 51 kept their energy within 0.05 eV. The other four differed by 0.3 to 0.5 eV (20 to 35% of r²SCAN's mean gap), two each way, so a search can miss a lower form. In cells four times as large, relaxed again in r²SCAN at the lower cutoff and with no new search, 55 formation energies moved by 0.13 eV, and 39 levels by 0.12 (root mean squares; both about 9% of that gap). Those of charged added O, of two holes and of two trapped electrons moved by up to 0.5. At the same structures, 16 r²SCAN levels differed in VASP by 0.04 eV, and 47 formation energies by 0.08 (root mean squares; 3 and 6% of that gap). From each method's conduction edge, 27 two-electron levels of added O, and of N, F or Cl in an O's place, lay on average 0.60 eV higher in r²SCAN than in the RPA with G₀W₀'s edge, and 0.42 higher in HSE06 (20 and 14% of G₀W₀'s gap). DD-PBE0's and HISS's differed from the RPA's by 2 and 4% of it (root mean squares). No energy or level of this defect in an amorphous film was compared with a measurement, so those and their trends with composition are unchecked. We found no sound measured energy of a peroxide of In, Ga or Zn. In crystals, the enthalpies of making Li₂O₂, SrO₂ and BaO₂ from their metals' oxides and O₂ were compared with measured ones, at 298 K and with r²SCAN's harmonic modes. HSE06's were too high by 0.29 eV for each added O (a root mean square; 49% of their size), which misses our bar of 0.2 eV, DD-PBE0's by 49%, HISS's by 41% and r²SCAN's by 27%. HSE06's changes between metals were off by 17% of the measured changes, within our bar of 50%. HSE06's gap of amorphous InGaZnO₄ is 21% under measured ones, and DD-PBE0's and HISS's are 8 to 9% over."], "members": [{"member": "In:Ga:Zn = 1:0:5, cooled at 30 K/ps", "note": "Over 11 of 12 sites, with a standard error of about 0.06. Hops were searched at 11 sites, which lets a form settle lower.", "HSE06, relaxed": -1.14}, {"member": "In:Ga:Zn = 0:1:5, cooled at 30 K/ps", "note": "Over 14 of 14 sites, with a standard error of about 0.07. Hops were searched at 14 sites, which lets a form settle lower.", "HSE06, relaxed": -1.55}]}, {"quantity": "the mean over sites of the level (0/−2) over the valence edge, in eV", "methods_and_checks": ["Plane-wave PAW DFT in our DFT code, in periodic amorphous cells of about 72 metal atoms that a learned potential quenched and r²SCAN relaxed. r²SCAN found the structures, and the hybrids are single points there. DD-PBE0 has 1/ε∞ of exact exchange, and HISS is a double range-separated hybrid. Each site is an O that was chosen at random, apart from its cell's others. \"HSE06, relaxed\" is no single point, but has each structure converged again in HSE06. At each charge DFT relaxed starting structures about the site. Where a first round of those gave a form of the wanted sort, with an even number of electrons, a learned potential proposed more. The lowest form of that sort was taken, which needn't be the lowest in the cell. Where hops were searched, it then settled, step by step, into any lower minimum that it reaches with its charge kept, either over less than 0.2 eV or, if that minimum is no hop away, by a way no higher than its lowest hop. The film wasn't annealed about it. At −2 the added O is an oxide ion like the rest, and is taken to be the one that is left over when all O are matched to the perfect film's sites by the least movement. At 0 two O are bonded, as a peroxide. The first starts lay within about 3.5 Å of the chosen O, and were followed wherever they relaxed to. The charge −1, which has one hole within 4.2 Å of the added O, was searched from their forms. A single hole counts as trapped if two atoms have at least 0.45 of its spin in r²SCAN, by Hirshfeld's moments. r²SCAN tends to spread a hole, and to distort the film too little about it. It may find none where a hybrid would, and the hybrids' single points may bind one too weakly. That, or a missed form, would make the correlation energy U too low. So a hole was also relaxed in HSE06 directly, with the metals pushed back from one O near the defect, and the spin set there. It began from r²SCAN's lowest minimum, or from the form with no hole, and r²SCAN's starts may include its result. In \"HSE06, relaxed\", levels and comparisons between sites take the lower of the two forms, unless that hole went over 4.2 Å away. Where it's over 0.1 eV the lower, those comparisons leave out the other methods' values that involve this charge, as a film's means always do. They leave out those values in every method where HSE06's hole didn't stay at the defect, and r²SCAN's lies over 0.2 eV above one that spread or went elsewhere. A formation energy has the Fermi level at the same method's conduction edge, counts O from ½O₂ at rest, and has Kumagai and Oba's correction for a charge's images. A level (q/q′) is the Fermi level at which those charges' lowest forms tie. Unless they say otherwise, levels are counted from the same method's conduction edge in the perfect cell, with its atoms at rest, so a positive one is in the band. The valence edge is that cell's highest filled level, and a level under it means that the holes would rather be in the band. Two charges' forms may lie at different places, and what is calculated from both then includes the energy of that move. A site that has no such form, as one that traps nothing, has no value. Two sites that lead to one form count once. The methods share their sites, so they can agree on a difference that is only the sites' scatter. At 30 sites of ten such defects in three compositions, r²SCAN's search was repeated with up to twice the starts and other random shakes. Of their 55 forms, 51 kept their energy within 0.05 eV. The other four differed by 0.3 to 0.5 eV (20 to 35% of r²SCAN's mean gap), two each way, so a search can miss a lower form. In cells four times as large, relaxed again in r²SCAN at the lower cutoff and with no new search, 55 formation energies moved by 0.13 eV, and 39 levels by 0.12 (root mean squares; both about 9% of that gap). Those of charged added O, of two holes and of two trapped electrons moved by up to 0.5. At the same structures, 16 r²SCAN levels differed in VASP by 0.04 eV, and 47 formation energies by 0.08 (root mean squares; 3 and 6% of that gap). From each method's conduction edge, 27 two-electron levels of added O, and of N, F or Cl in an O's place, lay on average 0.60 eV higher in r²SCAN than in the RPA with G₀W₀'s edge, and 0.42 higher in HSE06 (20 and 14% of G₀W₀'s gap). DD-PBE0's and HISS's differed from the RPA's by 2 and 4% of it (root mean squares). No energy or level of this defect in an amorphous film was compared with a measurement, so those and their trends with composition are unchecked. We found no sound measured energy of a peroxide of In, Ga or Zn. In crystals, the enthalpies of making Li₂O₂, SrO₂ and BaO₂ from their metals' oxides and O₂ were compared with measured ones, at 298 K and with r²SCAN's harmonic modes. HSE06's were too high by 0.29 eV for each added O (a root mean square; 49% of their size), which misses our bar of 0.2 eV, DD-PBE0's by 49%, HISS's by 41% and r²SCAN's by 27%. HSE06's changes between metals were off by 17% of the measured changes, within our bar of 50%. HSE06's gap of amorphous InGaZnO₄ is 21% under measured ones, and DD-PBE0's and HISS's are 8 to 9% over."], "members": [{"member": "In:Ga:Zn = 1:0:5, cooled at 30 K/ps", "note": "Over 12 of 12 sites, with a standard error of about 0.06. Hops were searched at 11 sites, which lets a form settle lower.", "r²SCAN": 0.32, "HSE06": 1.27, "DD-PBE0": 1.67, "HISS": 1.71, "HSE06, relaxed": 1.29}, {"member": "In:Ga:Zn = 0:1:5, cooled at 30 K/ps", "note": "Over 14 of 14 sites, with a standard error of about 0.04. Hops were searched at 14 sites, which lets a form settle lower.", "r²SCAN": 0.37, "HSE06": 1.35, "DD-PBE0": 1.97, "HISS": 1.84, "HSE06, relaxed": 1.37}], "agreement": {"margin": 0.08, "all methods": {"on_each_member's_sign": {"agree": 2, "disagree": 0}, "on_each_pair's_order": {"agree": 0, "disagree": 0, "too_close_to_tell": 1}}, "HSE06 against r²SCAN": {"on_each_member's_sign": {"agree": 2, "disagree": 0}, "on_each_pair's_order": {"agree": 0, "disagree": 0, "too_close_to_tell": 1}, "mean_difference": 0.965, "mean_absolute_difference_as_percent_of_the_mean_size": 279.7, "mean_absolute_difference_in_changes_between_members_as_percent_of_their_mean_size": null}, "DD-PBE0 against r²SCAN": {"on_each_member's_sign": {"agree": 2, "disagree": 0}, "on_each_pair's_order": {"agree": 0, "disagree": 0, "too_close_to_tell": 1}, "mean_difference": 1.48, "mean_absolute_difference_as_percent_of_the_mean_size": 427.5, "mean_absolute_difference_in_changes_between_members_as_percent_of_their_mean_size": null}, "HISS against r²SCAN": {"on_each_member's_sign": {"agree": 2, "disagree": 0}, "on_each_pair's_order": {"agree": 0, "disagree": 0, "too_close_to_tell": 1}, "mean_difference": 1.43, "mean_absolute_difference_as_percent_of_the_mean_size": 414.5, "mean_absolute_difference_in_changes_between_members_as_percent_of_their_mean_size": null}, "HSE06, relaxed against r²SCAN": {"on_each_member's_sign": {"agree": 2, "disagree": 0}, "on_each_pair's_order": {"agree": 0, "disagree": 0, "too_close_to_tell": 1}, "mean_difference": 0.985, "mean_absolute_difference_as_percent_of_the_mean_size": 285.5, "mean_absolute_difference_in_changes_between_members_as_percent_of_their_mean_size": null}}}, {"quantity": "the mean over sites of the level (0/−1) over the valence edge, in eV", "methods_and_checks": ["Plane-wave PAW DFT in our DFT code, in periodic amorphous cells of about 72 metal atoms that a learned potential quenched and r²SCAN relaxed. r²SCAN found the structures, and the hybrids are single points there. DD-PBE0 has 1/ε∞ of exact exchange, and HISS is a double range-separated hybrid. Each site is an O that was chosen at random, apart from its cell's others. \"HSE06, relaxed\" is no single point, but has each structure converged again in HSE06. At each charge DFT relaxed starting structures about the site. Where a first round of those gave a form of the wanted sort, with an even number of electrons, a learned potential proposed more. The lowest form of that sort was taken, which needn't be the lowest in the cell. Where hops were searched, it then settled, step by step, into any lower minimum that it reaches with its charge kept, either over less than 0.2 eV or, if that minimum is no hop away, by a way no higher than its lowest hop. The film wasn't annealed about it. At −2 the added O is an oxide ion like the rest, and is taken to be the one that is left over when all O are matched to the perfect film's sites by the least movement. At 0 two O are bonded, as a peroxide. The first starts lay within about 3.5 Å of the chosen O, and were followed wherever they relaxed to. The charge −1, which has one hole within 4.2 Å of the added O, was searched from their forms. A single hole counts as trapped if two atoms have at least 0.45 of its spin in r²SCAN, by Hirshfeld's moments. r²SCAN tends to spread a hole, and to distort the film too little about it. It may find none where a hybrid would, and the hybrids' single points may bind one too weakly. That, or a missed form, would make the correlation energy U too low. So a hole was also relaxed in HSE06 directly, with the metals pushed back from one O near the defect, and the spin set there. It began from r²SCAN's lowest minimum, or from the form with no hole, and r²SCAN's starts may include its result. In \"HSE06, relaxed\", levels and comparisons between sites take the lower of the two forms, unless that hole went over 4.2 Å away. Where it's over 0.1 eV the lower, those comparisons leave out the other methods' values that involve this charge, as a film's means always do. They leave out those values in every method where HSE06's hole didn't stay at the defect, and r²SCAN's lies over 0.2 eV above one that spread or went elsewhere. A formation energy has the Fermi level at the same method's conduction edge, counts O from ½O₂ at rest, and has Kumagai and Oba's correction for a charge's images. A level (q/q′) is the Fermi level at which those charges' lowest forms tie. Unless they say otherwise, levels are counted from the same method's conduction edge in the perfect cell, with its atoms at rest, so a positive one is in the band. The valence edge is that cell's highest filled level, and a level under it means that the holes would rather be in the band. Two charges' forms may lie at different places, and what is calculated from both then includes the energy of that move. A site that has no such form, as one that traps nothing, has no value. Two sites that lead to one form count once. The methods share their sites, so they can agree on a difference that is only the sites' scatter. At 30 sites of ten such defects in three compositions, r²SCAN's search was repeated with up to twice the starts and other random shakes. Of their 55 forms, 51 kept their energy within 0.05 eV. The other four differed by 0.3 to 0.5 eV (20 to 35% of r²SCAN's mean gap), two each way, so a search can miss a lower form. In cells four times as large, relaxed again in r²SCAN at the lower cutoff and with no new search, 55 formation energies moved by 0.13 eV, and 39 levels by 0.12 (root mean squares; both about 9% of that gap). Those of charged added O, of two holes and of two trapped electrons moved by up to 0.5. At the same structures, 16 r²SCAN levels differed in VASP by 0.04 eV, and 47 formation energies by 0.08 (root mean squares; 3 and 6% of that gap). From each method's conduction edge, 27 two-electron levels of added O, and of N, F or Cl in an O's place, lay on average 0.60 eV higher in r²SCAN than in the RPA with G₀W₀'s edge, and 0.42 higher in HSE06 (20 and 14% of G₀W₀'s gap). DD-PBE0's and HISS's differed from the RPA's by 2 and 4% of it (root mean squares). No energy or level of this defect in an amorphous film was compared with a measurement, so those and their trends with composition are unchecked. We found no sound measured energy of a peroxide of In, Ga or Zn. In crystals, the enthalpies of making Li₂O₂, SrO₂ and BaO₂ from their metals' oxides and O₂ were compared with measured ones, at 298 K and with r²SCAN's harmonic modes. HSE06's were too high by 0.29 eV for each added O (a root mean square; 49% of their size), which misses our bar of 0.2 eV, DD-PBE0's by 49%, HISS's by 41% and r²SCAN's by 27%. HSE06's changes between metals were off by 17% of the measured changes, within our bar of 50%. HSE06's gap of amorphous InGaZnO₄ is 21% under measured ones, and DD-PBE0's and HISS's are 8 to 9% over."], "members": [{"member": "In:Ga:Zn = 1:0:5, cooled at 30 K/ps", "note": "Over 12 of 12 sites, with a standard error of about 0.09. Hops were searched at 11 sites, which lets a form settle lower.", "HSE06, relaxed": 1.69}, {"member": "In:Ga:Zn = 0:1:5, cooled at 30 K/ps", "note": "Over 14 of 14 sites, with a standard error of about 0.07. Hops were searched at 14 sites, which lets a form settle lower.", "HSE06, relaxed": 1.74}]}, {"quantity": "the mean over sites of the level (−1/−2) over the valence edge, in eV", "methods_and_checks": ["Plane-wave PAW DFT in our DFT code, in periodic amorphous cells of about 72 metal atoms that a learned potential quenched and r²SCAN relaxed. r²SCAN found the structures, and the hybrids are single points there. DD-PBE0 has 1/ε∞ of exact exchange, and HISS is a double range-separated hybrid. Each site is an O that was chosen at random, apart from its cell's others. \"HSE06, relaxed\" is no single point, but has each structure converged again in HSE06. At each charge DFT relaxed starting structures about the site. Where a first round of those gave a form of the wanted sort, with an even number of electrons, a learned potential proposed more. The lowest form of that sort was taken, which needn't be the lowest in the cell. Where hops were searched, it then settled, step by step, into any lower minimum that it reaches with its charge kept, either over less than 0.2 eV or, if that minimum is no hop away, by a way no higher than its lowest hop. The film wasn't annealed about it. At −2 the added O is an oxide ion like the rest, and is taken to be the one that is left over when all O are matched to the perfect film's sites by the least movement. At 0 two O are bonded, as a peroxide. The first starts lay within about 3.5 Å of the chosen O, and were followed wherever they relaxed to. The charge −1, which has one hole within 4.2 Å of the added O, was searched from their forms. A single hole counts as trapped if two atoms have at least 0.45 of its spin in r²SCAN, by Hirshfeld's moments. r²SCAN tends to spread a hole, and to distort the film too little about it. It may find none where a hybrid would, and the hybrids' single points may bind one too weakly. That, or a missed form, would make the correlation energy U too low. So a hole was also relaxed in HSE06 directly, with the metals pushed back from one O near the defect, and the spin set there. It began from r²SCAN's lowest minimum, or from the form with no hole, and r²SCAN's starts may include its result. In \"HSE06, relaxed\", levels and comparisons between sites take the lower of the two forms, unless that hole went over 4.2 Å away. Where it's over 0.1 eV the lower, those comparisons leave out the other methods' values that involve this charge, as a film's means always do. They leave out those values in every method where HSE06's hole didn't stay at the defect, and r²SCAN's lies over 0.2 eV above one that spread or went elsewhere. A formation energy has the Fermi level at the same method's conduction edge, counts O from ½O₂ at rest, and has Kumagai and Oba's correction for a charge's images. A level (q/q′) is the Fermi level at which those charges' lowest forms tie. Unless they say otherwise, levels are counted from the same method's conduction edge in the perfect cell, with its atoms at rest, so a positive one is in the band. The valence edge is that cell's highest filled level, and a level under it means that the holes would rather be in the band. Two charges' forms may lie at different places, and what is calculated from both then includes the energy of that move. A site that has no such form, as one that traps nothing, has no value. Two sites that lead to one form count once. The methods share their sites, so they can agree on a difference that is only the sites' scatter. At 30 sites of ten such defects in three compositions, r²SCAN's search was repeated with up to twice the starts and other random shakes. Of their 55 forms, 51 kept their energy within 0.05 eV. The other four differed by 0.3 to 0.5 eV (20 to 35% of r²SCAN's mean gap), two each way, so a search can miss a lower form. In cells four times as large, relaxed again in r²SCAN at the lower cutoff and with no new search, 55 formation energies moved by 0.13 eV, and 39 levels by 0.12 (root mean squares; both about 9% of that gap). Those of charged added O, of two holes and of two trapped electrons moved by up to 0.5. At the same structures, 16 r²SCAN levels differed in VASP by 0.04 eV, and 47 formation energies by 0.08 (root mean squares; 3 and 6% of that gap). From each method's conduction edge, 27 two-electron levels of added O, and of N, F or Cl in an O's place, lay on average 0.60 eV higher in r²SCAN than in the RPA with G₀W₀'s edge, and 0.42 higher in HSE06 (20 and 14% of G₀W₀'s gap). DD-PBE0's and HISS's differed from the RPA's by 2 and 4% of it (root mean squares). No energy or level of this defect in an amorphous film was compared with a measurement, so those and their trends with composition are unchecked. We found no sound measured energy of a peroxide of In, Ga or Zn. In crystals, the enthalpies of making Li₂O₂, SrO₂ and BaO₂ from their metals' oxides and O₂ were compared with measured ones, at 298 K and with r²SCAN's harmonic modes. HSE06's were too high by 0.29 eV for each added O (a root mean square; 49% of their size), which misses our bar of 0.2 eV, DD-PBE0's by 49%, HISS's by 41% and r²SCAN's by 27%. HSE06's changes between metals were off by 17% of the measured changes, within our bar of 50%. HSE06's gap of amorphous InGaZnO₄ is 21% under measured ones, and DD-PBE0's and HISS's are 8 to 9% over."], "members": [{"member": "In:Ga:Zn = 1:0:5, cooled at 30 K/ps", "note": "Over 11 of 12 sites, with a standard error of about 0.05. Hops were searched at 11 sites, which lets a form settle lower.", "HSE06, relaxed": 0.9}, {"member": "In:Ga:Zn = 0:1:5, cooled at 30 K/ps", "note": "Over 14 of 14 sites, with a standard error of about 0.07. Hops were searched at 14 sites, which lets a form settle lower.", "HSE06, relaxed": 0.99}]}, {"quantity": "the mean over sites of the correlation energy U, which is the second electron's level less the first's, in eV", "methods_and_checks": ["Plane-wave PAW DFT in our DFT code, in periodic amorphous cells of about 72 metal atoms that a learned potential quenched and r²SCAN relaxed. r²SCAN found the structures, and the hybrids are single points there. DD-PBE0 has 1/ε∞ of exact exchange, and HISS is a double range-separated hybrid. Each site is an O that was chosen at random, apart from its cell's others. \"HSE06, relaxed\" is no single point, but has each structure converged again in HSE06. At each charge DFT relaxed starting structures about the site. Where a first round of those gave a form of the wanted sort, with an even number of electrons, a learned potential proposed more. The lowest form of that sort was taken, which needn't be the lowest in the cell. Where hops were searched, it then settled, step by step, into any lower minimum that it reaches with its charge kept, either over less than 0.2 eV or, if that minimum is no hop away, by a way no higher than its lowest hop. The film wasn't annealed about it. At −2 the added O is an oxide ion like the rest, and is taken to be the one that is left over when all O are matched to the perfect film's sites by the least movement. At 0 two O are bonded, as a peroxide. The first starts lay within about 3.5 Å of the chosen O, and were followed wherever they relaxed to. The charge −1, which has one hole within 4.2 Å of the added O, was searched from their forms. A single hole counts as trapped if two atoms have at least 0.45 of its spin in r²SCAN, by Hirshfeld's moments. r²SCAN tends to spread a hole, and to distort the film too little about it. It may find none where a hybrid would, and the hybrids' single points may bind one too weakly. That, or a missed form, would make the correlation energy U too low. So a hole was also relaxed in HSE06 directly, with the metals pushed back from one O near the defect, and the spin set there. It began from r²SCAN's lowest minimum, or from the form with no hole, and r²SCAN's starts may include its result. In \"HSE06, relaxed\", levels and comparisons between sites take the lower of the two forms, unless that hole went over 4.2 Å away. Where it's over 0.1 eV the lower, those comparisons leave out the other methods' values that involve this charge, as a film's means always do. They leave out those values in every method where HSE06's hole didn't stay at the defect, and r²SCAN's lies over 0.2 eV above one that spread or went elsewhere. A formation energy has the Fermi level at the same method's conduction edge, counts O from ½O₂ at rest, and has Kumagai and Oba's correction for a charge's images. A level (q/q′) is the Fermi level at which those charges' lowest forms tie. Unless they say otherwise, levels are counted from the same method's conduction edge in the perfect cell, with its atoms at rest, so a positive one is in the band. The valence edge is that cell's highest filled level, and a level under it means that the holes would rather be in the band. Two charges' forms may lie at different places, and what is calculated from both then includes the energy of that move. A site that has no such form, as one that traps nothing, has no value. Two sites that lead to one form count once. The methods share their sites, so they can agree on a difference that is only the sites' scatter. At 30 sites of ten such defects in three compositions, r²SCAN's search was repeated with up to twice the starts and other random shakes. Of their 55 forms, 51 kept their energy within 0.05 eV. The other four differed by 0.3 to 0.5 eV (20 to 35% of r²SCAN's mean gap), two each way, so a search can miss a lower form. In cells four times as large, relaxed again in r²SCAN at the lower cutoff and with no new search, 55 formation energies moved by 0.13 eV, and 39 levels by 0.12 (root mean squares; both about 9% of that gap). Those of charged added O, of two holes and of two trapped electrons moved by up to 0.5. At the same structures, 16 r²SCAN levels differed in VASP by 0.04 eV, and 47 formation energies by 0.08 (root mean squares; 3 and 6% of that gap). From each method's conduction edge, 27 two-electron levels of added O, and of N, F or Cl in an O's place, lay on average 0.60 eV higher in r²SCAN than in the RPA with G₀W₀'s edge, and 0.42 higher in HSE06 (20 and 14% of G₀W₀'s gap). DD-PBE0's and HISS's differed from the RPA's by 2 and 4% of it (root mean squares). No energy or level of this defect in an amorphous film was compared with a measurement, so those and their trends with composition are unchecked. We found no sound measured energy of a peroxide of In, Ga or Zn. In crystals, the enthalpies of making Li₂O₂, SrO₂ and BaO₂ from their metals' oxides and O₂ were compared with measured ones, at 298 K and with r²SCAN's harmonic modes. HSE06's were too high by 0.29 eV for each added O (a root mean square; 49% of their size), which misses our bar of 0.2 eV, DD-PBE0's by 49%, HISS's by 41% and r²SCAN's by 27%. HSE06's changes between metals were off by 17% of the measured changes, within our bar of 50%. HSE06's gap of amorphous InGaZnO₄ is 21% under measured ones, and DD-PBE0's and HISS's are 8 to 9% over."], "members": [{"member": "In:Ga:Zn = 1:0:5, cooled at 30 K/ps", "note": "Over 12 of 12 sites, with a standard error of about 0.09. Hops were searched at 11 sites, which lets a form settle lower.", "HSE06, relaxed": -0.8}, {"member": "In:Ga:Zn = 0:1:5, cooled at 30 K/ps", "note": "Over 14 of 14 sites, with a standard error of about 0.13. Hops were searched at 14 sites, which lets a form settle lower.", "HSE06, relaxed": -0.75}]}, {"quantity": "the mean over sites of the formation energy at charge 0, in eV", "methods_and_checks": ["Plane-wave PAW DFT in our DFT code, in periodic amorphous cells of about 72 metal atoms that a learned potential quenched and r²SCAN relaxed. r²SCAN found the structures, and the hybrids are single points there. DD-PBE0 has 1/ε∞ of exact exchange, and HISS is a double range-separated hybrid. Each site is an O that was chosen at random, apart from its cell's others. \"HSE06, relaxed\" is no single point, but has each structure converged again in HSE06. At each charge DFT relaxed starting structures about the site. Where a first round of those gave a form of the wanted sort, with an even number of electrons, a learned potential proposed more. The lowest form of that sort was taken, which needn't be the lowest in the cell. Where hops were searched, it then settled, step by step, into any lower minimum that it reaches with its charge kept, either over less than 0.2 eV or, if that minimum is no hop away, by a way no higher than its lowest hop. The film wasn't annealed about it. At −2 the added O is an oxide ion like the rest, and is taken to be the one that is left over when all O are matched to the perfect film's sites by the least movement. At 0 two O are bonded, as a peroxide. The first starts lay within about 3.5 Å of the chosen O, and were followed wherever they relaxed to. The charge −1, which has one hole within 4.2 Å of the added O, was searched from their forms. A single hole counts as trapped if two atoms have at least 0.45 of its spin in r²SCAN, by Hirshfeld's moments. r²SCAN tends to spread a hole, and to distort the film too little about it. It may find none where a hybrid would, and the hybrids' single points may bind one too weakly. That, or a missed form, would make the correlation energy U too low. So a hole was also relaxed in HSE06 directly, with the metals pushed back from one O near the defect, and the spin set there. It began from r²SCAN's lowest minimum, or from the form with no hole, and r²SCAN's starts may include its result. In \"HSE06, relaxed\", levels and comparisons between sites take the lower of the two forms, unless that hole went over 4.2 Å away. Where it's over 0.1 eV the lower, those comparisons leave out the other methods' values that involve this charge, as a film's means always do. They leave out those values in every method where HSE06's hole didn't stay at the defect, and r²SCAN's lies over 0.2 eV above one that spread or went elsewhere. A formation energy has the Fermi level at the same method's conduction edge, counts O from ½O₂ at rest, and has Kumagai and Oba's correction for a charge's images. A level (q/q′) is the Fermi level at which those charges' lowest forms tie. Unless they say otherwise, levels are counted from the same method's conduction edge in the perfect cell, with its atoms at rest, so a positive one is in the band. The valence edge is that cell's highest filled level, and a level under it means that the holes would rather be in the band. Two charges' forms may lie at different places, and what is calculated from both then includes the energy of that move. A site that has no such form, as one that traps nothing, has no value. Two sites that lead to one form count once. The methods share their sites, so they can agree on a difference that is only the sites' scatter. At 30 sites of ten such defects in three compositions, r²SCAN's search was repeated with up to twice the starts and other random shakes. Of their 55 forms, 51 kept their energy within 0.05 eV. The other four differed by 0.3 to 0.5 eV (20 to 35% of r²SCAN's mean gap), two each way, so a search can miss a lower form. In cells four times as large, relaxed again in r²SCAN at the lower cutoff and with no new search, 55 formation energies moved by 0.13 eV, and 39 levels by 0.12 (root mean squares; both about 9% of that gap). Those of charged added O, of two holes and of two trapped electrons moved by up to 0.5. At the same structures, 16 r²SCAN levels differed in VASP by 0.04 eV, and 47 formation energies by 0.08 (root mean squares; 3 and 6% of that gap). From each method's conduction edge, 27 two-electron levels of added O, and of N, F or Cl in an O's place, lay on average 0.60 eV higher in r²SCAN than in the RPA with G₀W₀'s edge, and 0.42 higher in HSE06 (20 and 14% of G₀W₀'s gap). DD-PBE0's and HISS's differed from the RPA's by 2 and 4% of it (root mean squares). No energy or level of this defect in an amorphous film was compared with a measurement, so those and their trends with composition are unchecked. We found no sound measured energy of a peroxide of In, Ga or Zn. In crystals, the enthalpies of making Li₂O₂, SrO₂ and BaO₂ from their metals' oxides and O₂ were compared with measured ones, at 298 K and with r²SCAN's harmonic modes. HSE06's were too high by 0.29 eV for each added O (a root mean square; 49% of their size), which misses our bar of 0.2 eV, DD-PBE0's by 49%, HISS's by 41% and r²SCAN's by 27%. HSE06's changes between metals were off by 17% of the measured changes, within our bar of 50%. HSE06's gap of amorphous InGaZnO₄ is 21% under measured ones, and DD-PBE0's and HISS's are 8 to 9% over."], "members": [{"member": "In:Ga:Zn = 1:0:5, cooled at 30 K/ps", "note": "Over 12 of 12 sites, with a standard error of about 0.06. Hops were searched at 11 sites, which lets a form settle lower.", "r²SCAN": 0.62, "HSE06": 0.81, "DD-PBE0": 0.8, "HISS": 0.69, "HSE06, relaxed": 0.79}, {"member": "In:Ga:Zn = 0:1:5, cooled at 30 K/ps", "note": "Over 14 of 14 sites, with a standard error of about 0.04. Hops were searched at 14 sites, which lets a form settle lower.", "r²SCAN": 0.62, "HSE06": 0.78, "DD-PBE0": 0.77, "HISS": 0.69, "HSE06, relaxed": 0.77}], "agreement": {"margin": 0.09, "all methods": {"on_each_member's_sign": {"agree": 2, "disagree": 0}, "on_each_pair's_order": {"agree": 0, "disagree": 0, "too_close_to_tell": 1}}, "HSE06 against r²SCAN": {"on_each_member's_sign": {"agree": 2, "disagree": 0}, "on_each_pair's_order": {"agree": 0, "disagree": 0, "too_close_to_tell": 1}, "mean_difference": 0.175, "mean_absolute_difference_as_percent_of_the_mean_size": 28.2, "mean_absolute_difference_in_changes_between_members_as_percent_of_their_mean_size": null}, "DD-PBE0 against r²SCAN": {"on_each_member's_sign": {"agree": 2, "disagree": 0}, "on_each_pair's_order": {"agree": 0, "disagree": 0, "too_close_to_tell": 1}, "mean_difference": 0.165, "mean_absolute_difference_as_percent_of_the_mean_size": 26.6, "mean_absolute_difference_in_changes_between_members_as_percent_of_their_mean_size": null}, "HISS against r²SCAN": {"on_each_member's_sign": {"agree": 2, "disagree": 0}, "on_each_pair's_order": {"agree": 0, "disagree": 0, "too_close_to_tell": 1}, "mean_difference": 0.07, "mean_absolute_difference_as_percent_of_the_mean_size": 11.3, "mean_absolute_difference_in_changes_between_members_as_percent_of_their_mean_size": null}, "HSE06, relaxed against r²SCAN": {"on_each_member's_sign": {"agree": 2, "disagree": 0}, "on_each_pair's_order": {"agree": 0, "disagree": 0, "too_close_to_tell": 1}, "mean_difference": 0.16, "mean_absolute_difference_as_percent_of_the_mean_size": 25.8, "mean_absolute_difference_in_changes_between_members_as_percent_of_their_mean_size": null}}}, {"quantity": "the mean over sites of the formation energy at charge −1, in eV", "methods_and_checks": ["Plane-wave PAW DFT in our DFT code, in periodic amorphous cells of about 72 metal atoms that a learned potential quenched and r²SCAN relaxed. r²SCAN found the structures, and the hybrids are single points there. DD-PBE0 has 1/ε∞ of exact exchange, and HISS is a double range-separated hybrid. Each site is an O that was chosen at random, apart from its cell's others. \"HSE06, relaxed\" is no single point, but has each structure converged again in HSE06. At each charge DFT relaxed starting structures about the site. Where a first round of those gave a form of the wanted sort, with an even number of electrons, a learned potential proposed more. The lowest form of that sort was taken, which needn't be the lowest in the cell. Where hops were searched, it then settled, step by step, into any lower minimum that it reaches with its charge kept, either over less than 0.2 eV or, if that minimum is no hop away, by a way no higher than its lowest hop. The film wasn't annealed about it. At −2 the added O is an oxide ion like the rest, and is taken to be the one that is left over when all O are matched to the perfect film's sites by the least movement. At 0 two O are bonded, as a peroxide. The first starts lay within about 3.5 Å of the chosen O, and were followed wherever they relaxed to. The charge −1, which has one hole within 4.2 Å of the added O, was searched from their forms. A single hole counts as trapped if two atoms have at least 0.45 of its spin in r²SCAN, by Hirshfeld's moments. r²SCAN tends to spread a hole, and to distort the film too little about it. It may find none where a hybrid would, and the hybrids' single points may bind one too weakly. That, or a missed form, would make the correlation energy U too low. So a hole was also relaxed in HSE06 directly, with the metals pushed back from one O near the defect, and the spin set there. It began from r²SCAN's lowest minimum, or from the form with no hole, and r²SCAN's starts may include its result. In \"HSE06, relaxed\", levels and comparisons between sites take the lower of the two forms, unless that hole went over 4.2 Å away. Where it's over 0.1 eV the lower, those comparisons leave out the other methods' values that involve this charge, as a film's means always do. They leave out those values in every method where HSE06's hole didn't stay at the defect, and r²SCAN's lies over 0.2 eV above one that spread or went elsewhere. A formation energy has the Fermi level at the same method's conduction edge, counts O from ½O₂ at rest, and has Kumagai and Oba's correction for a charge's images. A level (q/q′) is the Fermi level at which those charges' lowest forms tie. Unless they say otherwise, levels are counted from the same method's conduction edge in the perfect cell, with its atoms at rest, so a positive one is in the band. The valence edge is that cell's highest filled level, and a level under it means that the holes would rather be in the band. Two charges' forms may lie at different places, and what is calculated from both then includes the energy of that move. A site that has no such form, as one that traps nothing, has no value. Two sites that lead to one form count once. The methods share their sites, so they can agree on a difference that is only the sites' scatter. At 30 sites of ten such defects in three compositions, r²SCAN's search was repeated with up to twice the starts and other random shakes. Of their 55 forms, 51 kept their energy within 0.05 eV. The other four differed by 0.3 to 0.5 eV (20 to 35% of r²SCAN's mean gap), two each way, so a search can miss a lower form. In cells four times as large, relaxed again in r²SCAN at the lower cutoff and with no new search, 55 formation energies moved by 0.13 eV, and 39 levels by 0.12 (root mean squares; both about 9% of that gap). Those of charged added O, of two holes and of two trapped electrons moved by up to 0.5. At the same structures, 16 r²SCAN levels differed in VASP by 0.04 eV, and 47 formation energies by 0.08 (root mean squares; 3 and 6% of that gap). From each method's conduction edge, 27 two-electron levels of added O, and of N, F or Cl in an O's place, lay on average 0.60 eV higher in r²SCAN than in the RPA with G₀W₀'s edge, and 0.42 higher in HSE06 (20 and 14% of G₀W₀'s gap). DD-PBE0's and HISS's differed from the RPA's by 2 and 4% of it (root mean squares). No energy or level of this defect in an amorphous film was compared with a measurement, so those and their trends with composition are unchecked. We found no sound measured energy of a peroxide of In, Ga or Zn. In crystals, the enthalpies of making Li₂O₂, SrO₂ and BaO₂ from their metals' oxides and O₂ were compared with measured ones, at 298 K and with r²SCAN's harmonic modes. HSE06's were too high by 0.29 eV for each added O (a root mean square; 49% of their size), which misses our bar of 0.2 eV, DD-PBE0's by 49%, HISS's by 41% and r²SCAN's by 27%. HSE06's changes between metals were off by 17% of the measured changes, within our bar of 50%. HSE06's gap of amorphous InGaZnO₄ is 21% under measured ones, and DD-PBE0's and HISS's are 8 to 9% over."], "members": [{"member": "In:Ga:Zn = 1:0:5, cooled at 30 K/ps", "note": "Over 11 of 12 sites, with a standard error of about 0.10. Hops were searched at 11 sites, which lets a form settle lower.", "HSE06, relaxed": 0.43}, {"member": "In:Ga:Zn = 0:1:5, cooled at 30 K/ps", "note": "Over 14 of 14 sites, with a standard error of about 0.07. Hops were searched at 14 sites, which lets a form settle lower.", "HSE06, relaxed": -0.03}]}, {"quantity": "the mean over sites of the formation energy at charge −2, in eV", "methods_and_checks": ["Plane-wave PAW DFT in our DFT code, in periodic amorphous cells of about 72 metal atoms that a learned potential quenched and r²SCAN relaxed. r²SCAN found the structures, and the hybrids are single points there. DD-PBE0 has 1/ε∞ of exact exchange, and HISS is a double range-separated hybrid. Each site is an O that was chosen at random, apart from its cell's others. \"HSE06, relaxed\" is no single point, but has each structure converged again in HSE06. At each charge DFT relaxed starting structures about the site. Where a first round of those gave a form of the wanted sort, with an even number of electrons, a learned potential proposed more. The lowest form of that sort was taken, which needn't be the lowest in the cell. Where hops were searched, it then settled, step by step, into any lower minimum that it reaches with its charge kept, either over less than 0.2 eV or, if that minimum is no hop away, by a way no higher than its lowest hop. The film wasn't annealed about it. At −2 the added O is an oxide ion like the rest, and is taken to be the one that is left over when all O are matched to the perfect film's sites by the least movement. At 0 two O are bonded, as a peroxide. The first starts lay within about 3.5 Å of the chosen O, and were followed wherever they relaxed to. The charge −1, which has one hole within 4.2 Å of the added O, was searched from their forms. A single hole counts as trapped if two atoms have at least 0.45 of its spin in r²SCAN, by Hirshfeld's moments. r²SCAN tends to spread a hole, and to distort the film too little about it. It may find none where a hybrid would, and the hybrids' single points may bind one too weakly. That, or a missed form, would make the correlation energy U too low. So a hole was also relaxed in HSE06 directly, with the metals pushed back from one O near the defect, and the spin set there. It began from r²SCAN's lowest minimum, or from the form with no hole, and r²SCAN's starts may include its result. In \"HSE06, relaxed\", levels and comparisons between sites take the lower of the two forms, unless that hole went over 4.2 Å away. Where it's over 0.1 eV the lower, those comparisons leave out the other methods' values that involve this charge, as a film's means always do. They leave out those values in every method where HSE06's hole didn't stay at the defect, and r²SCAN's lies over 0.2 eV above one that spread or went elsewhere. A formation energy has the Fermi level at the same method's conduction edge, counts O from ½O₂ at rest, and has Kumagai and Oba's correction for a charge's images. A level (q/q′) is the Fermi level at which those charges' lowest forms tie. Unless they say otherwise, levels are counted from the same method's conduction edge in the perfect cell, with its atoms at rest, so a positive one is in the band. The valence edge is that cell's highest filled level, and a level under it means that the holes would rather be in the band. Two charges' forms may lie at different places, and what is calculated from both then includes the energy of that move. A site that has no such form, as one that traps nothing, has no value. Two sites that lead to one form count once. The methods share their sites, so they can agree on a difference that is only the sites' scatter. At 30 sites of ten such defects in three compositions, r²SCAN's search was repeated with up to twice the starts and other random shakes. Of their 55 forms, 51 kept their energy within 0.05 eV. The other four differed by 0.3 to 0.5 eV (20 to 35% of r²SCAN's mean gap), two each way, so a search can miss a lower form. In cells four times as large, relaxed again in r²SCAN at the lower cutoff and with no new search, 55 formation energies moved by 0.13 eV, and 39 levels by 0.12 (root mean squares; both about 9% of that gap). Those of charged added O, of two holes and of two trapped electrons moved by up to 0.5. At the same structures, 16 r²SCAN levels differed in VASP by 0.04 eV, and 47 formation energies by 0.08 (root mean squares; 3 and 6% of that gap). From each method's conduction edge, 27 two-electron levels of added O, and of N, F or Cl in an O's place, lay on average 0.60 eV higher in r²SCAN than in the RPA with G₀W₀'s edge, and 0.42 higher in HSE06 (20 and 14% of G₀W₀'s gap). DD-PBE0's and HISS's differed from the RPA's by 2 and 4% of it (root mean squares). No energy or level of this defect in an amorphous film was compared with a measurement, so those and their trends with composition are unchecked. We found no sound measured energy of a peroxide of In, Ga or Zn. In crystals, the enthalpies of making Li₂O₂, SrO₂ and BaO₂ from their metals' oxides and O₂ were compared with measured ones, at 298 K and with r²SCAN's harmonic modes. HSE06's were too high by 0.29 eV for each added O (a root mean square; 49% of their size), which misses our bar of 0.2 eV, DD-PBE0's by 49%, HISS's by 41% and r²SCAN's by 27%. HSE06's changes between metals were off by 17% of the measured changes, within our bar of 50%. HSE06's gap of amorphous InGaZnO₄ is 21% under measured ones, and DD-PBE0's and HISS's are 8 to 9% over."], "members": [{"member": "In:Ga:Zn = 1:0:5, cooled at 30 K/ps", "note": "Over 11 of 12 sites, with a standard error of about 0.13. Hops were searched at 11 sites, which lets a form settle lower.", "r²SCAN": -0.52, "HSE06": -0.67, "DD-PBE0": -1.32, "HISS": -1.67, "HSE06, relaxed": -0.71}, {"member": "In:Ga:Zn = 0:1:5, cooled at 30 K/ps", "note": "Over 14 of 14 sites, with a standard error of about 0.07. Hops were searched at 14 sites, which lets a form settle lower.", "r²SCAN": -1.29, "HSE06": -1.55, "DD-PBE0": -2.48, "HISS": -2.46, "HSE06, relaxed": -1.58}], "agreement": {"margin": 0.19, "all methods": {"on_each_member's_sign": {"agree": 2, "disagree": 0}, "on_each_pair's_order": {"agree": 1, "disagree": 0}}, "HSE06 against r²SCAN": {"on_each_member's_sign": {"agree": 2, "disagree": 0}, "on_each_pair's_order": {"agree": 1, "disagree": 0}, "mean_difference": -0.205, "mean_absolute_difference_as_percent_of_the_mean_size": 22.7, "mean_absolute_difference_in_changes_between_members_as_percent_of_their_mean_size": 14.3}, "DD-PBE0 against r²SCAN": {"on_each_member's_sign": {"agree": 2, "disagree": 0}, "on_each_pair's_order": {"agree": 1, "disagree": 0}, "mean_difference": -0.995, "mean_absolute_difference_as_percent_of_the_mean_size": 109.9, "mean_absolute_difference_in_changes_between_members_as_percent_of_their_mean_size": 50.6}, "HISS against r²SCAN": {"on_each_member's_sign": {"agree": 2, "disagree": 0}, "on_each_pair's_order": {"agree": 1, "disagree": 0}, "mean_difference": -1.16, "mean_absolute_difference_as_percent_of_the_mean_size": 128.2, "mean_absolute_difference_in_changes_between_members_as_percent_of_their_mean_size": 2.6}, "HSE06, relaxed against r²SCAN": {"on_each_member's_sign": {"agree": 2, "disagree": 0}, "on_each_pair's_order": {"agree": 1, "disagree": 0}, "mean_difference": -0.24, "mean_absolute_difference_as_percent_of_the_mean_size": 26.5, "mean_absolute_difference_in_changes_between_members_as_percent_of_their_mean_size": 13.0}}}]}